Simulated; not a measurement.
{"formula": "AlWO4", "space_group": "C2/m", "property": "a calculation that gave no result", "of": {"calculation": "a search for hops in a learned potential", "settings": {"ion": "O", "by": "interstitial"}}, "method": {"name": "a search for hops in a learned potential, for the crystal as relaxed in r²SCAN+U (U = 3 eV on W)", "program": "UPET 0.3.1, and the DFT code"}, "notes": ["The remaining notes are on the crystal's structure and ground state.", "In our tests on oxides, the gap in r²SCAN with a U missed measured ones by 0.5 eV on average, and was about as often too wide as too narrow."], "caution": "The crystal's structure or ground state is in some doubt; see the notes after the results.", "structure": {"cell": {"a": 9.114, "b": 5.726, "c": 4.563, "beta": 92.34}, "sites": [["Al", "4i", 0.2393, 0, 0.5107], ["W", "4g", 0, 0.272, 0], ["O", "4i", 0.0972, 0, 0.8008], ["O", "4i", 0.3849, 0, 0.2219], ["O", "8j", 0.1506, 0.2544, 0.3028]], "relaxed_in": "r²SCAN+U (U = 3 eV on W)", "starting_structure": "a measured one from the Crystallography Open Database"}, "ground_state": {"method": "r²SCAN+U", "program": "dft", "energy_above_hull_meV_per_atom": 0, "magnetic_order": "none"}, "notes_on_the_results": {"notes": ["No barrier is given for interstitial O, since the search in the learned potential failed to reach the saddle of a hop that may decide the barrier, and a second search, in PET-OMat, gave no sound path either. So DFT had no sound path to calculate. The search ran in the learned potential PET-MAD, in a supercell of 72 atoms that repeats every 9.1 Å, with the crystal's lattice held. The interstitial and its saddles were then relaxed again in a cell of 288 atoms (13.5 Å), whose energies are given. The potential has no notion of charge. The interstitial can rest in several forms. The lowest turned up only along one of the paths, and is at (0.55, 0.50, 0.33), with 1 Al at 1.86 Å and 2 W at 1.97 Å. Form A, which is 0.07 eV lower, is at (0.10, 0.17, 0.36), with 1 Al at 1.85 Å, 1 W at 2.02 Å and 1 O at 1.43 Å. Form B, which is 0.21 eV higher, is at (0.68, 0.34, 0.21), with 1 Al at 1.86 Å, 1 W at 2.02 Å and 1 O at 1.42 Å. Form C, which is 0.24 eV higher, is a pair of O atoms 2.06 Å apart that share one O2 site. Form D, which is 0.29 eV higher, is at (0.08, 0.05, 0.65), with 1 Al at 1.85 Å, 1 W at 2.14 Å and 1 O at 1.43 Å. Those heights are against the first, which is the lowest in the cell of 72 atoms, but not in a larger one. Energies are counted from the interstitial's lowest form. The interstitial's lowest hops are one from form A to form B, of 0.73 Å, with its saddle at 0.56 eV; one from form C to form C, in which 4 atoms move together, by 2.04, 1.63, 1.31 and 0.78 Å, at 0.79 eV; one from form C to form C, in which 3 atoms move together, by 2.25, 1.31 and 1.31 Å, at 1.01 eV; one from form B to form D, in which 2 atoms move together, by 2.18 and 0.75 Å, at 1.19 eV; one from form D to form D, in which 2 atoms move together, by 3.01 and 0.75 Å, at 1.35 eV in the smaller cell. A saddle that is given only for the smaller cell couldn't be followed into the larger. Of 40 candidate hops, 7 were followed to a saddle. As the potential relaxes them, without DFT, the hops that it followed to a saddle cross the crystal along ⟨110⟩ at 0.79 eV, which is at best an upper limit. That figure doesn't count as a value. Halfway along, and roughly relaxed by the potential in the smaller cell, 3 hops whose saddles weren't reached lie at 0.36 eV, 0.40 eV and 0.45 eV. The search broke down there, so that is no result. Their bands had their highest images at 49.86 eV, 14.94 eV and 31.49 eV when given up, which is no result either. The search was then repeated with PET-OMat as the potential. As the potential relaxes them, without DFT, the hops that it followed to a saddle cross the crystal along a at 0.72 eV, which is at best an upper limit. That figure doesn't count as a value. Halfway along, and roughly relaxed by the potential in the smaller cell, 2 hops whose saddles weren't reached lie at 0.09 eV and 0.53 eV. The search broke down there, so that is no result. One of their bands had its highest image at 24.59 eV when given up, which is no result either. Every barrier, place, length and energy here, but the perfect crystal's, comes from structures that the learned potential relaxed and DFT didn't. Fixed settings of the search for hops, unless a run says otherwise: BFGS relaxes the defect's forms to 0.015 eV/Å or for 150 steps, whichever comes first. A band starts with 5 to 9 images between its ends, and has springs of 1 eV/Å² and the improved tangent. FIRE moves it to 0.3 eV/Å or for 25 steps, and then, with its top image climbing and looser limits for the others, to 0.04 eV/Å or for 80 steps. A band that passes a resting place is split there. A top image that hasn't settled is then moved on its own, by BFGS. A hop is given up if its ends relax to other places, if over 0.12 eV/Å is left on its top image, or if an atom jumps over 2.2 Å between images. In a larger cell BFGS relaxes each form and saddle to 0.01 eV/Å or for 110 steps, with a saddle kept from moving along its band. Any band still running 120 minutes into the search is stopped, and so is any relaxation at 180 minutes. Within one search, any second potential only recalculates the energies, with no atom moved, and its figures aren't given here.", "The remaining notes are on the crystal's structure and ground state.", "One compound that might be among its lowest competing phases, W₈O₂₁ (from the Materials Project, space group Pbam, with 116 atoms in its primitive cell), went uncalculated, so the energy above the hull may be too low."]}, "run_times": {"this_calculation": ["The learned potential PET-MAD, relaxations and nudged elastic bands for an interstitial's hops (73 atoms, at least 7 paths, minima and saddles relaxed again with 289 atoms): 2.1 h on 16 vCPUs (AMD EPYC).", "The learned potential PET-OMat, relaxations and nudged elastic bands for an interstitial's hops (73 atoms, at least 13 paths, minima and saddles relaxed again with 289 atoms): 74 min on 16 vCPUs (Intel Xeon).", "Together these used 53 vCPU-hours."]}}